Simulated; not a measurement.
{"property": "adsorption energy", "adsorbate": "CH4", "adsorbate_name": "methane", "adsorbate_formula": "CH4", "surface": "bare Ta(110)", "series": ["Adsorption of the hydrides of C, N, O and F on bare Ta(110), changing the element", "Adsorption of the fluoromethanes on bare Ta(110), changing the number of F", "Adsorption of compounds of C on bare Ta(110), changing the ligands", "Adsorption of the compounds MH4 on bare Ta(110), changing the central atom M", "Adsorption of CH4 on the close-packed faces of bare metals, changing the metal"], "definition": "The energy of the slab with one adsorbate, less those of the relaxed clean slab and the free adsorbate, so that a negative one means binding. It has no zero-point, thermal or spin–orbit term.", "method": "Plane-wave PAW DFT, with a dipole correction and Gaussian smearing of 0.2 eV, extrapolated to none. r²SCAN+rVV10 relaxed the slabs at a cutoff of 570 eV with a shifted 3×3 mesh. rev-vdW-DF2 and vdW-DF2 each relaxed the lowest structure and its references again, with no search of its own (so a looser form may be lower in it) and with the slab scaled to its own lattice, at 510 eV (570 for vdW-DF2). The free adsorbate is in a box, at Γ with 0.01 eV of smearing. The DFT code's cutoffs are the middle of a smooth edge, and its single points have its search for lower electronic states. The slab's runs have no spin.", "slab": "The slab was cut from the bulk crystal, with 4 atomic layers. The lowest 2 are held at the bulk's places. Its cell has 64 Ta, and one adsorbate on one side, which is 0.81 per nm².", "search": "The learned potential PET-MAD with D3 and another learned potential proposed poses from 208 starts and 48 further moves. DFT took a few steps in 10 trials, and went on to relax 4. The search was for the whole molecule, and didn't look for its reactions, whose products may lie much lower. Starts were put in contact, so a barrier may lie between the gas and a structure here.", "known_errors": "Against 16 measured energies of NH₃ and small organic molecules on Cu, Ag, Au and Pt, r²SCAN+rVV10 failed our check. It missed them by 0.22 eV on average (31% of their mean), always binding too strongly, and changes between like cases by 0.22 eV (42%). The other methods' errors in the energies were 11% in rev-vdW-DF2, 34% in vdW-DF2 and 55% in RPBE (4 cases). Against the RPA on its own structures, on Cu, Ru, Mo and TiN, r²SCAN+rVV10 bound molecules more strongly by 0.42 eV on average (44%, in 38 cases), and atoms and radicals by 0.45 eV (12%, in 17). rev-vdW-DF2 did so by 21% and 13%. In 70 random cases, two searches that were at least as thorough as this one differed by over 0.05 eV in five (by up to 1.2 eV, or about 50%), and in a sixth only one of them found a minimum with the molecule whole. So a lower structure is missed in a few per cent or more. In 25 cases, 1.3 to 2 times the area moved the energy by 0.02 eV on average (1%), and 0.19 at most. On ten metallic faces two more held layers moved CO's and O's energies by 0.06 eV on average (2%), and by 0.13 at most.", "adsorption_energy_eV": {"r²SCAN+rVV10": -0.13, "rev-vdW-DF2": -0.11, "vdW-DF2": -0.11}, "agreement": "The 3 functionals agree on the sign. They span 0.02 eV, or 15% of r²SCAN+rVV10's value.", "in_r²SCAN+rVV10": {"geometry": {"about": "A bond here is a distance within 0.4 Å of the sum of two covalent radii, or 0.3 Å with H.", "binding": "No atom of it is within bonding distance of the surface, and it has no ordinary hydrogen bond.", "pair_that_comes_nearest_to_a_bond_ang": {"adsorbate H to surface Ta": 3.32}, "height_of_its_lowest_C_over_the_outermost_Ta_ang": 3.78, "its_most_changed_bonds_free_and_adsorbed_ang": {"C–H": [[1.087, 1.09], [1.088, 1.091], [1.087, 1.089], [1.088, 1.088]]}, "largest_move_in_the_slab_but_for_H_ang": {"Ta": 0.01}, "shortest_distance_to_its_periodic_images_ang": 9.9}, "parts_of_the_energy_eV": {"straining_the_slab": 0.0, "straining_the_adsorbate": 0.0, "joining_the_two_in_those_shapes": -0.13}, "rVV10's_term_within_the_whole_eV": -0.1, "bader_charges_e": {"net_on_the_adsorbate's_atoms": -0.03}, "dipole_of_the_free_adsorbate_debye": 0.0, "work_function_clean_and_covered_eV": [4.98, 4.87], "d_band_centre_of_the_clean_site_from_the_fermi_level_eV": {"Ta": 1.24}, "vibrations": {"about": "Harmonic and unscaled. The slab is fixed. Modes against the surface are rough, and those under 100 cm⁻¹ aren't listed.", "free_per_cm": [3151, 3149, 3149, 3031, 1561, 1561, 1326, 1325, 1325], "adsorbed_per_cm": [3143, 3124, 3106, 3002, 1545, 1543, 1318, 1315, 1304], "change_of_zero_point_energy_on_adsorption_eV": 0.01}, "structure": {"about": "In Å, from the slab's nearest atom, with z along the outward normal.", "cell_ang": [[11.41, 0.0, 0.0], [-3.803, 10.757, 0.0], [0.0, 0.0, 24.0]], "adsorbate": ["C -0.25 -0.28 3.78", "H -0.81 0.49 3.25", "H 0.65 -0.53 3.21", "H -0.87 -1.17 3.87", "H 0.03 0.09 4.76"], "nearest_atoms_of_the_slab": ["Ta 0.00 0.00 0.00", "Ta -2.86 0.00 -0.01", "Ta 0.95 -2.69 -0.01", "Ta -0.95 2.69 -0.01", "Ta 2.86 0.00 -0.01", "Ta -1.90 -2.69 -0.01", "Ta 1.90 2.69 -0.01", "Ta -3.81 2.69 -0.01", "Ta 3.80 -2.69 -0.01", "Ta 1.90 -1.34 -2.24"]}}, "as_the_other_functionals_relaxed_it": {"rev-vdW-DF2": {"lattice_longer_by_percent": 0.2, "distance_from_its_H_to_Ta_ang": 3.48}, "vdW-DF2": {"lattice_longer_by_percent": 2.7, "distance_from_its_H_to_Ta_ang": 3.88}}, "orbital_levels_from_the_vacuum_eV": {"about": "An empty level within 1.2 eV of the vacuum is left out.", "r²SCAN+rVV10": {"free_adsorbate": {"highest_filled": -9.78}}}, "runs_below": "They are those on the slab with its adsorbate, and any that ran out of memory. The references' had like inputs, and are left out with their warnings. The first steps were stopped after six on purpose, which the DFT code can call a failure.", "run_times": ["relaxations with a learned potential, and not DFT (69 atoms): 15 s on one shared H100.", "search for poses with the learned potential PET-MAD-S 1.6.0 and D3 (69 atoms): 351 s on 16 vCPUs (Intel Xeon).", "run in the DFT code that needed more memory, 12 runs: 222 to 1,520 s each on 8 vCPUs (AMD EPYC).", "r²SCAN+rVV10 first steps from several poses in the DFT code, 3 runs (69 atoms): 1,205 to 2,097 s each on 16 vCPUs (AMD EPYC).", "r²SCAN+rVV10 relaxation, 3 runs (69 atoms): 192 to 707 s each on 16 vCPUs (AMD EPYC).", "r²SCAN+rVV10 forces at displaced structures, for vibrations, in the DFT code (69 atoms): 4,409 s on 16 vCPUs (AMD EPYC).", "r²SCAN+rVV10 single point (69 atoms): 512 s on 16 vCPUs (AMD EPYC).", "r²SCAN+rVV10 single point, 3 runs (69 atoms): 1,134 to 1,362 s each on 8 vCPUs (AMD EPYC).", "rev-vdW-DF2 relaxation (69 atoms): 1,199 s on 8 vCPUs (AMD EPYC).", "rev-vdW-DF2 single point (69 atoms): 287 s on 8 vCPUs (AMD EPYC).", "vdW-DF2 relaxation (69 atoms): 1,501 s on 16 vCPUs (AMD EPYC).", "vdW-DF2 single point (69 atoms): 335 s on 8 vCPUs (AMD EPYC)."]}